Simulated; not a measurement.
{"molecule": "Ru(CO)", "what": "The cross section and rate for the ionisation of carbonylruthenium by electrons, with its polarisability, in the gas", "formula": "CORu", "ligands": {"CO": "carbonyl"}, "about": "Each species is calculated as one molecule in vacuum, in its lowest form found. Molecules are chosen to fill series, and some have never been made.", "series": ["The ions of M(CO), in the gas", "The ions of RuL (L neutral), in the gas", "The ions of Ru(allyl)ₙ(CO), in the gas", "The ions of RuHₙ(CO), in the gas", "The ions of RuFₙ(CO), in the gas", "The ions of RuClₙ(CO), in the gas", "The ions of RuBrₙ(CO), in the gas", "The ions of RuIₙ(CO), in the gas", "The ions of Ru(acac)ₙ(CO), in the gas", "The ions of Ru(Me-amd)ₙ(CO), in the gas", "The ions of Ru(CO)ₙ, in the gas"], "method": {"structure": "The lowest form found of the neutral, a triplet, from starts that the learned potential OrbMol-v2 proposed. It was relaxed in ωB97X-D3(BJ), in PySCF.", "cross_section": "The binary-encounter-Bethe (BEB) model of Kim and Rudd (Phys. Rev. A 50, 3954), a formula with no fitted constant, on the binding and kinetic energies of Hartree–Fock orbitals from PySCF 2.15.1. Those are in def2-TZVP. The level with the largest share (100%) of the orbital that ωB97X-D3(BJ)'s ion lacks is moved to ωB97M-V's vertical ionisation energy, as is any that lies above that, and the others keep Hartree–Fock's energies, which are often too deep. The rates depend strongly on those levels, so they're rougher than the peak. It's the total over all the ions that a collision gives, but leaves out excitation followed by autoionisation. Orbitals of like energies are listed together. Atoms beyond Ne have that basis uncontracted, and SBKJC core potentials, after Huo and Kim (Chem. Phys. Lett. 319, 576). Ionisation from those cores is left out.", "on_G₀W₀'s_levels": "The same sum, on ωB97X-D3(BJ)'s orbitals in that basis, with their binding energies from PySCF's G₀W₀ (density-fitted, by analytic continuation), and with no level moved. Each estimates a band of the photoelectron spectrum, without spin–orbit coupling, though beyond about 20 eV a real band often breaks up into satellites. Levels that DFT puts deeper than 40 eV only keep DFT's energies, and are marked so. A level's make-up is Löwdin's, in the free atoms' orbitals. Each spin has levels of its own, which only roughly stand for the ion's multiplets.", "dipole_and_polarisability": "ωB97M-V without its VV10 term, in PySCF, with all electrons in x2c-TZVPPall and diffuse functions. The polarisability is the electronic part alone, from the dipole in small static fields."}, "checks_against_measurements": ["On 1 measured peak cross section of a transition metal's compound, BEB on Hartree–Fock's levels is off by 0.30 Å² (2.0%), but that is too few to judge. BEB on G₀W₀'s levels is off by 9.7%.", "The rates, and the cross sections away from the peak, aren't checked.", "On 23 measured first photoelectron bands of transition metals' compounds (mostly closed shells), G₀W₀ is off by a mean of 0.25 eV (2.6%) and at most 0.7 eV, which passes the limit of 5% that was set beforehand. Their deeper levels aren't checked.", "On 16 measured polarisabilities (of hydrides, halides, three metallocenes and OsO4), ωB97M-V is off by a mean of 0.31 Å³ (3.6%), which passes the limit of 6% that was set beforehand, as do its trends. It had no case like this one, so this counts as unchecked."], "vertical_ionisation_energy_eV": {"ωB97M-V": 7.68, "PBE0-D3(BJ)": 7.75, "r²SCAN-D4": 7.87, "B2GP-PLYP-D3(BJ)": 7.85, "CCSD(T)": 7.7}, "Hartree–Fock_orbitals_[binding_eV,kinetic_eV,electrons]": [[8.2, 45.6, 1], [8.5, 58.6, 2], [8.6, 65.2, 1, "moved to the ionisation energy"], [9.9, 64.0, 3], [10.8, 66.5, 1], [15.7, 50.7, 2], [16.1, 52.8, 3], [16.5, 55.8, 1], [20.4, 68.1, 2], [39.2, 76.8, 2], [56.0, 59.6, 3], [59.8, 59.2, 3], [83.5, 37.0, 1], [86.7, 36.7, 1], [308.1, 436.2, 2], [560.3, 794.4, 2]], "BEB_cross_section_Å²": {"8 eV": 0.0229, "10 eV": 0.525, "12 eV": 1.39, "15 eV": 2.57, "20 eV": 4.4, "30 eV": 6.94, "50 eV": 8.92, "70 eV": 9.4, "100 eV": 9.27, "200 eV": 7.63, "500 eV": 4.64, "1000 eV": 2.85}, "its_peak": {"eV": 78, "Å²": 9.43}, "BEB_rate_coefficient_for_Maxwellian_electrons_m³_per_s": {"kT = 2 eV": {"value": 6.7e-16, "with_the_methods'_highest_and_lowest_ionisation_energies": [6.5e-16, 6.7e-16]}, "kT = 3 eV": {"value": 3.8e-15, "with_the_methods'_highest_and_lowest_ionisation_energies": [3.8e-15, 3.8e-15]}, "kT = 5 eV": {"value": 1.9e-14, "with_the_methods'_highest_and_lowest_ionisation_energies": [1.8e-14, 1.9e-14]}, "kT = 10 eV": {"value": 7.7e-14, "with_the_methods'_highest_and_lowest_ionisation_energies": [7.6e-14, 7.7e-14]}}, "on_G₀W₀'s_levels": {"G₀W₀_levels_[binding_eV,kinetic_eV,electrons,make-up]": [[7.3, 64.0, 1, "100% Ru 4d"], [7.7, 44.8, 1, "54% Ru 4d, 30% Ru 5s"], [8.2, 62.1, 3, "87% Ru 4d"], [8.9, 64.0, 3, "89% Ru 4d"], [14.5, 53.6, 6, "51% O 2p, 28% C 2p"], [17.7, 67.6, 2, "44% O 2p, 24% C 2s"], [33.2, 77.9, 2, "58% O 2s"], [50.6, 60.0, 3, "99% Ru 4p", "DFT's"], [52.2, 59.8, 3, "99% Ru 4p", "DFT's"], [74.8, 37.2, 2, "97% Ru 4s", "DFT's"], [281.6, 435.4, 2, "99% C 1s", "DFT's"], [523.6, 793.7, 2, "100% O 1s", "DFT's"]], "BEB_cross_section_Å²": {"8 eV": 0.0912, "10 eV": 1.02, "12 eV": 2.1, "15 eV": 3.51, "20 eV": 5.75, "30 eV": 8.54, "50 eV": 10.6, "70 eV": 11.1, "100 eV": 10.8, "200 eV": 8.78, "500 eV": 5.28, "1000 eV": 3.24}, "its_peak": {"eV": 74, "Å²": 11.1}, "BEB_rate_coefficient_for_Maxwellian_electrons_m³_per_s": {"kT = 2 eV": 1.1e-15, "kT = 3 eV": 5.6e-15, "kT = 5 eV": 2.5e-14, "kT = 10 eV": 9.7e-14}, "agreement": "Its first level, at 7.27 eV, is 5% below ωB97M-V's vertical ionisation energy without its spin–orbit shift. Its peak is 17% above that on Hartree–Fock's levels, and its rate at kT = 3 eV is 47% above theirs."}, "in_ωB97M-V": {"dipole_moment_D": 3.98, "mean_polarisability_Å³": 8.11}, "atoms_in_ωB97X-D3(BJ)_Å": "Ru 0.000 0.000 0.000; C -1.061 -1.430 -0.289; O -1.740 -2.344 -0.477", "run_times": ["ωB97X-D3(BJ) relaxations of a neutral species, with its vibrations, and its single points in four functionals and with spin–orbit coupling, and its ions at that structure, its Hartree–Fock orbitals and its dipole in small fields, in PySCF (3 atoms): 470 s on 4 vCPUs (AMD EPYC).", "ωB97X-D3(BJ) single points of a neutral and its cation, with the neutral's Hartree–Fock orbitals and G0W0 levels, in PySCF (3 atoms): 36 s on 4 vCPUs (Intel Xeon)."]}